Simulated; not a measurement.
{"step": "BH2OC(CH3)(CHC(CH3)(O))* → acac* + BH2*", "abbreviations": {"acac": "acetylacetonate, C5H7O2"}, "face": "Co(0001)", "about": "Part of a network of reactions for the thermal atomic layer deposition of Co on itself. The slab was cut from the crystal at rev-vdW-DF2's lattice (a = 2.478, c = 4.003 Å), and is 6.0 Å thick, with its lowest 50% of atoms held. It's a magnet in rev-vdW-DF2, with up to 1.7 μB on an atom, and the learned potentials that proposed its structures take no spin. In rev-vdW-DF2's tests of this slab with Cl, CO and an adatom, a finer k-mesh than the energies' moved an energy of adsorption by up to 0.02 eV (1.2%), a wider cell (where the site was the same) by 0.01 eV (0.7%), and more held layers by 0.02 eV (0.9%), where the percentages are of those energies' mean size. r²SCAN+rVV10 makes the clean slab a stronger magnet than rev-vdW-DF2 does (1.80 μB an atom against 1.67), and can stand apart on it: counted from CH₄ and H₂, it puts a C atom 0.67 eV higher, against at most 0.13 on the pure metals without spin.", "method": "Plane-wave PAW DFT in our DFT code. rev-vdW-DF2 made the structures and vibrations, from starts that learned potentials proposed, and r²SCAN+rVV10, optB88-vdW and RPBE are single points on those structures. optB88-vdW is close kin to rev-vdW-DF2, so their agreement shows little, and RPBE has no dispersion, so it binds large fragments too weakly. A star marks what is adsorbed. Each fragment is alone in its cell on a clean face, where a film that grows is crowded and rough. Energies are electronic, with no zero-point energy unless they say so. The slab is Co64, with its lowest 32 atoms held, in a cell of 0.85 nm² by 22.5 Å, with a dipole correction. Its k-mesh is 2×2 shifted for structures and 3×3 shifted for energies, which are extrapolated from a Gaussian smearing of 0.2 eV. Each energy had a search for lower electronic states. rev-vdW-DF2's also tested for a magnet, and the other methods have spin only where it found one. Wavenumbers are with the slab held still, so by the reduced mass the stretch of a bond to one of its atoms is too low, by up to about half where that atom is much the lighter. Reactants and products are each at their lowest found, and apart, from runs that aren't among those timed here. Free molecules and solids were relaxed in rev-vdW-DF2 too, in cells and meshes of their own, and each method has one cutoff for them and the slab. Atoms count as bonded within 1.22 times the sum of their covalent radii plus 0.1 Å, and hollows of different stacking aren't told apart.", "search": "The learned potential PET-MAD began 18 scans and 40 guesses with the bonds half made, and refined the lowest, which it also tried at 24 other places. Another learned potential climbed from 32 copies of the lowest tops. DFT tried 4 of the lowest paths, and a lower one may exist. Moves between sites and conformers are taken to be faster than the step. One calculator jumped between all these structures, which is the likely cause of any warning on its trajectory's energy.", "known_errors": ["Against 15 barriers of small molecules on Ru, Rh, Ir and NiAl, derived from measurements (three are those of functionals that match molecular beams, one of them RPBE), the mean absolute error was 0.41 eV (46% of the mean size) in rev-vdW-DF2, 0.50 (55%) in r²SCAN+rVV10, 0.35 (39%) in optB88-vdW and 0.16 (18%) in RPBE. On average rev-vdW-DF2 put the 7 from the gas 0.56 eV (77%) too low, the 5 splittings on the surface 0.29 eV (31%) too low and the 3 recombinations 0.28 eV (22%) too high. In rev-vdW-DF2, 29 differences between them of over 0.2 eV (0.87 on average) were 58% off, and 86% had the right sign. So rev-vdW-DF2 missed our pass mark (0.2 eV and 25%, with differences under 50% off and 85% right in sign). RPBE met it. Trends between faces are barely tested. No measured case had a halogen, a precursor or a large ligand, or was on Mo or a silicide.", "A random 162 steps were searched again on PET-MAD alone, about three times as hard and from another seed. In rev-vdW-DF2 its top was over 0.1 eV lower (about 14% of a typical barrier) in 24, and that much higher in 11. Only 10 of the lower ones were converged saddles that lead to the products, and those were at most 0.5 eV lower.", "As a test of the program alone, VASP made r²SCAN+rVV10 single points on the same structures for 1099 steps of smaller fragments without spin. Its barriers differed from our DFT code's by a mean 0.004 eV (0.6% of their mean size), and by at most 0.03."], "outcome": "The top is a saddle that was converged on DFT's forces, with a negative curvature along its mode. DFT relaxations from its two sides gave the structures before and after it. Those could stop at 0.05 eV/Å, so either may be a shelf and no true minimum.", "top_above_the_reactants_eV": {"rev-vdW-DF2": 0.86, "r²SCAN+rVV10": 0.87, "optB88-vdW": 0.8, "RPBE": 0.76, "range": "0.11 eV, 13% of their mean size (0.07 eV without RPBE)"}, "top_above_the_free_molecule_eV": {"rev-vdW-DF2": -0.79, "r²SCAN+rVV10": -1.03, "optB88-vdW": -0.67, "RPBE": 1.42, "range": "2.45 eV, 251% of their mean size (0.36 eV without RPBE)", "signs": "differ, but only by RPBE's"}, "reaction_energy_eV": {"rev-vdW-DF2": 0.38, "r²SCAN+rVV10": 0.36, "optB88-vdW": 0.33, "RPBE": 0.19, "range": "0.19 eV, 60% of their mean size (0.05 eV without RPBE)", "signs": "agree"}, "rates": {"about": "By transition-state theory, at kT/h over the highest in free energy of the top and the two sides, with no tunnelling, diffusion or count of equivalent paths. Where two fragments meet, a constant is per site, and is to be multiplied by both coverages. The adsorbate's atoms vibrate harmonically on a rigid slab, with imaginary modes and those under 50 cm⁻¹ raised to that, which understates the entropy of what is loosely bound.", "°C": [200, 300, 400], "forward": {"rev-vdW-DF2_zero_point_change_to_the_top_eV": -0.04, "rev-vdW-DF2_prefactor_over_the_top_at_300_°C_per_s": "1.0e+13", "log10_rate_constant_per_s": {"rev-vdW-DF2": [4.2, 5.8, 7.0], "r²SCAN+rVV10": [4.1, 5.7, 6.9], "optB88-vdW": [4.9, 6.4, 7.4], "RPBE": [5.3, 6.7, 7.7], "range": [1.2, 1.0, 0.8], "range_without_RPBE": [0.8, 0.7, 0.5]}}, "backward": {"rev-vdW-DF2_zero_point_change_to_the_top_eV": 0.01, "rev-vdW-DF2_prefactor_over_the_top_at_300_°C_per_s": "3.1e+12", "log10_rate_constant_per_s": {"rev-vdW-DF2": [7.3, 8.2, 8.8], "r²SCAN+rVV10": [7.0, 8.0, 8.6], "optB88-vdW": [7.4, 8.3, 8.9], "RPBE": [6.3, 7.4, 8.2], "range": [1.1, 0.9, 0.7], "range_without_RPBE": [0.4, 0.3, 0.3]}}, "from_the_gas": {"about": "Of an ideal gas that is trapped at every collision, and then either leaves or takes this step, on 15 sites a nm².", "collisions_per_site_and_s_at_10_Pa": [7600.0, 6900.0, 6400.0], "log10_chance_per_collision": {"rev-vdW-DF2": [0.0, 0.0, -0.1], "r²SCAN+rVV10": [0.0, 0.0, 0.0], "optB88-vdW": [0.0, -0.1, -0.5], "RPBE": [-20.3, -17.8, -16.0], "range": [20.3, 17.8, 16.0], "range_without_RPBE": [0.0, 0.1, 0.5]}}}, "in_rev-vdW-DF2": {"apart": {"BH2OC(CH3)(CHC(CH3)(O))*": "B to 3 Co; H to 1 Co; C to 1 Co (×3); O to 2 Co", "BH2*": "B to 3 Co; H to 1 Co", "acac*": "C to 1 Co (×2); O to 2 Co (×2); C to 2 Co"}, "along_the_path": {"before": {"eV_against_the_top_on_the_structures_mesh": -0.44, "parting_B1–O4_Å": 1.49, "bonded": "B to 3 Co; H to 1 Co (×2); O to 1 Co; C to 1 Co (×3); O to 2 Co"}, "top": {"eV_against_the_top_on_the_structures_mesh": 0.0, "parting_B1–O4_Å": 2.02, "bonded": "B to 3 Co; H to 1 Co; O to 1 Co; C to 1 Co (×3); O to 2 Co"}, "after": {"eV_against_the_top_on_the_structures_mesh": -0.51, "parting_B1–O4_Å": 3.85, "bonded": "B to 3 Co; H to 1 Co; O to 2 Co (×2); C to 1 Co (×2); C to 2 Co"}}, "at_the_top": {"bonds_to_the_slab_Å": {"B1–Co(s)": [2.04, 2.1, 2.14], "H2–Co(s)": [1.72], "O4–Co(s)": [1.97], "C5–Co(s)": [2.05], "C10–Co(s)": [2.16], "C12–Co(s)": [2.04], "O17–Co(s)": [2.0, 2.02]}, "own_bonds_Å": {"B1–H2": 1.3, "B1–H3": 1.2, "O4–C5": 1.38, "C5–C6": 1.51, "C5–C10": 1.47, "C10–C12": 1.46, "C12–C13": 1.51, "C12–O17": 1.36}, "bader_charge_e": -1.22, "bader_charges_e": {"B1": 0.95, "O4": -1.02, "C5": 0.43, "C6": 0.03, "C10": -0.15, "C12": 0.47, "C13": 0.03, "O17": -1.05}, "work_function_eV": {"clean": 5.21, "with_it": 4.28}, "d_band_centre_of_the_bonded_atoms_when_clean_eV": -1.39, "moment_of_the_cell_μB": {"clean": 106.89, "with_it": 104.78}, "largest_move_of_a_slab_atom_Å": 0.13, "wavenumbers_cm-1": "281i 93 131 133 165 176 210 231 250 260 288 317 338 363 381 396 445 478 508 544 599 630 765 816 829 874 930 978 992 996 1076 1154 1181 1208 1237 1342 1350 1371 1403 1409 1419 1421 1878 2512 2903 2907 2953 2977 3019 3024 3032", "structure_Å": "B1 0.00 0.00 1.55; H2 -0.29 -1.24 1.77; H3 0.60 0.51 2.46; O4 -1.83 0.81 1.83; C5 -2.02 2.17 1.98; C6 -0.98 2.86 2.84; H7 -1.17 3.94 2.91; H8 -1.01 2.43 3.86; H9 0.04 2.72 2.45; C10 -3.36 2.76 2.01; H11 -3.37 3.74 2.50; C12 -4.68 2.15 1.99; C13 -5.70 2.61 3.00; H14 -5.48 2.15 3.98; H15 -5.69 3.70 3.11; H16 -6.71 2.29 2.70; O17 -4.81 0.84 1.60; Co(s) -1.18 0.75 -0.02; Co(s) 0.04 -1.43 0.10; Co(s) 1.32 0.73 0.03; Co(s) -2.37 2.91 0.10; Co(s) -4.84 2.93 0.11; Co(s) -6.12 0.69 0.08; Co(s) -3.62 0.60 0.02"}}, "notes": ["In RPBE the reactant lies above the free molecule at this structure, so that method's rates here mean little.", "No barrier was sought between the gas and its adsorbed state."], "run_times": ["a search for a fragment's poses with the learned potential PET-MAD (81 atoms): 1,221 s on 16 vCPUs (AMD EPYC).", "a search for a step's saddles with the learned potential PET-MAD (81 atoms): 749 s on 16 vCPUs (AMD EPYC).", "rev-vdW-DF2 search for a saddle and its ends in our DFT code, with the learned potential PET-MAD choosing the steps, 2 runs (81 atoms): 1,493 to 2,231 s each on 16 vCPUs (AMD EPYC, Intel Xeon).", "rev-vdW-DF2 relaxation of a slab in our DFT code (64 atoms): 82 s on 16 vCPUs (Intel Xeon).", "rev-vdW-DF2 single point on a slab in our DFT code, with a search for lower electronic states, 3 runs (64 to 81 atoms): 138 to 329 s each on 16 vCPUs (Intel Xeon).", "r²SCAN+rVV10 single point on a slab in our DFT code, with a search for lower electronic states, 2 runs (64 to 81 atoms): 241 to 979 s each on 16 vCPUs (AMD EPYC, Intel Xeon).", "optB88-vdW single point on a slab in our DFT code, with a search for lower electronic states, 2 runs (64 to 81 atoms): 244 to 277 s each on 16 vCPUs (Intel Xeon).", "RPBE single point on a slab in our DFT code, with a search for lower electronic states, 2 runs (64 to 81 atoms): 124 to 253 s each on 16 vCPUs (AMD EPYC).", "searches for saddles and their ends with a learned potential, and not DFT (81 atoms): 27 s on one shared H100.", "rev-vdW-DF2 force constants of an adsorbate by finite differences in our DFT code, 3 runs (81 atoms): 855 to 1,466 s each on 16 vCPUs (AMD EPYC, Intel Xeon)."]}